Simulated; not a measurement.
{"formula": "LiY5S8", "space_group": "I-4", "property": "effective masses", "method": {"name": "r²SCAN without spin–orbit coupling or phonons, as the bare bands' conductivity masses, averaged over each edge's carriers at 300 K", "program": "The DFT code and BoltzTraP2 26.3.1", "known_error": "In our tests against HSE06 with spin–orbit coupling, r²SCAN's mean masses were 8% off for the electrons of 12 semiconductors and 13% off for the holes of nine, which were mostly too light."}, "notes": ["A carrier's mass is the harmonic mean over directions.", "The distance to the next band is the least at one k-point, among the states within 0.1 eV of the edge.", "Spin–orbit coupling splits a degenerate valence top, and can make the holes' density-of-states mass lighter.", "The remaining notes are on the crystal's structure and ground state.", "The gap in r²SCAN is typically 20 to 30% too narrow, by our tests."], "values": {"electron_mass_mₑ": 0.76, "electron_masses_by_direction_mₑ": {"in the ab plane": 0.69, "along c": 0.96}, "electron_density_of_states_mass_mₑ": 0.73, "effective_density_of_conduction_states_at_300_K_per_cm3": 1.6e+19, "conduction_bottom_at": "Γ", "distance_to_the_next_conduction_band_eV": 0.15, "hole_mass_mₑ": 1.1, "hole_masses_by_direction_mₑ": {"in the ab plane": 0.82, "along c": 3.4}, "hole_density_of_states_mass_mₑ": 2.8, "effective_density_of_valence_states_at_300_K_per_cm3": 1.2e+20, "valence_top_at": "Γ", "distance_to_the_next_valence_band_eV": 0.0}, "structure": {"cell": {"a": 8.294, "c": 8.351}, "sites": [["Li", "2a", 0, 0, 0], ["Y", "2c", 0, 0.5, 0.25], ["Y", "8g", 0.1326, 0.2537, 0.6293], ["S", "8g", 0.0685, 0.3157, 0.947], ["S", "8g", 0.0705, 0.1856, 0.3164]], "relaxed_in": "r²SCAN", "starting_structure": "a calculated one from the Alexandria database"}, "ground_state": {"method": "r²SCAN", "program": "dft", "energy_above_hull_meV_per_atom": 46, "magnetic_order": "none"}, "notes_on_the_results": {"notes": ["Two bands meet at the valence top, to within 5 meV."]}, "run_times": {"this_property": ["r²SCAN single point with band energies, 2 runs (14 atoms, 32 k-points): 11 s (bands at 1 k-point) and 26 s (bands at 32 k-points) on 4 vCPUs (Intel Xeon).", "r²SCAN single point with band energies, 5 runs (14 atoms, 32 k-points): from 19 s (bands at 254 k-points) to 27 s (bands at 320 k-points) on 16 vCPUs, summing to 1.9 min.", "BoltzTraP2, band interpolation and Boltzmann transport (14 atoms, 6 bands, 695 irreducible k-points): 21 s on 4 vCPUs (AMD EPYC).", "Together these used 34 vCPU-minutes."]}}